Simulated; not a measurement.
{"title": "an adsorbed TiBr₂ taking Br from the terrace, and leaving as TiBr₃, on Ti(0001) with 4 Br on the cell's terrace", "sort": "a metal adatom's uptake of a ligand, and its desorption", "process": "chemical etching, by neutral molecules or atoms in a vacuum, with no ions, light or solvent", "equation": "*TiBr₂ + *Br → TiBr₃(g)", "notation": "A star marks an atom or group that is bound to the metal, and (g) one molecule in the gas. The adatom is written with every ligand that touches it, whether or not that also touches the terrace.", "surface": "Ti(0001), with one Ti adatom as *TiBr₂, and 4 further Br on the terrace in each cell (3.4 per nm²). A learned potential relaxed 240 arrangements, and DFT 3 of the lowest that have just those ligands on the adatom, a further Br near it and a whole terrace. The lowest that kept those ligands and the terrace in DFT began the search for paths. But the energies count from a form that r²SCAN+rVV10 puts about 0.14 eV lower. It came from a later check, which compared the minima that DFT had already met with any new ones that a learned potential proposed and DFT relaxed, with the further Br at any distance. Another may be lower still.", "series": [{"series": "A metal's adatom takes a ligand from the terrace and desorbs (the element that it takes: Br; the atoms of that element that it already has: 2; its other ligands, which are O atoms: 0; the atoms of that element on the cell's terrace: 4)", "what_changes": "the metal and its face", "here": "Ti on Ti(0001)"}, {"series": "A metal's adatom takes a ligand from the terrace and desorbs (the metal and its face: Ti on Ti(0001); the atoms of that element that it already has: 2; its other ligands, which are O atoms: 0; the atoms of that element on the cell's terrace: 4)", "what_changes": "the element that it takes", "here": "Br"}, {"series": "A metal's adatom takes a ligand from the terrace and desorbs (the metal and its face: Ti on Ti(0001); the element that it takes: Br; its other ligands, which are O atoms: 0; the atoms of that element on the cell's terrace: 4)", "what_changes": "the atoms of that element that it already has", "here": 2}, {"series": "A metal's adatom takes a ligand from the terrace and desorbs (the metal and its face: Ti on Ti(0001); the element that it takes: Br; the atoms of that element that it already has: 2; its other ligands, which are O atoms: 0)", "what_changes": "the atoms of that element on the cell's terrace", "here": 4}], "method": {"slab": "The slab was cut from the bulk crystal, with 4 atomic layers. The lowest 2 are held at the bulk's places. For this record DFT relaxed all but the 32 held atoms of the slab's 71 (Ti₆₅Br₆), in a periodic cell of 11.71 by 11.71 Å at 120° (1.19 nm²) that is 22.5 Å high.", "dft": "Plane-wave PAW DFT, with a cutoff of 510 eV (around which the plane waves fade out), a 3×3 mesh of k-points centred on Γ, Gaussian smearing of 0.2 eV and a dipole correction. Each gas is one molecule in a box, at the same cutoff. Structures were converged on r²SCAN+rVV10's own forces, to 0.03 eV/Å unless a doubt says otherwise, by our optimiser, in which a learned potential only chooses the next point. Each energy is then a single point with a search for lower electronic states, magnetic ones included. That search keeps the metal's magnetic order.", "search": "Paths were searched with the potential PET-MAD (PET-MAD-S 1.6, learned from r²SCAN without spin), with D3(BJ) added. From 2 choices of reacting atoms it relaxed 376 poses with the bonds half made, tried to climb from 2 of them to saddles, and drove the bonds from 40 other starts, and found 33 paths, repeats included. The choices were of these sorts: with Br pulled along the terrace; with Br pulled off the terrace. 2 of the lowest paths were then tried in DFT. Each saddle has a negative curvature in DFT, and was followed down on both sides. A lower path, or another reaction altogether, may exist. Beside those counts, a second search from 40 new starts, with another learned potential, offered DFT three further paths. DFT's choice at that stage came from it. The path from those searches leaves out a move of over 1 Å on the terrace. So a learned potential tried 126 hops, turns and uptakes, in search of a whole route, with any minima that the terrace's symmetry or an exchange of like atoms relates taken as one. DFT sized 1 route, by a few steps of relaxation at new minima, and across the proposed modes of new saddles. The record gives the best that DFT then followed, with each saddle converged and followed down on both sides. ", "zero_point_terms": "They are harmonic, from the vibrations of 8 atoms at and around the reacting bonds, with all the others held.", "warnings": "The optimiser's points go through the program's interface for dynamics, which can warn of a trajectory's energy whenever the search jumps to an unrelated structure. A real change of electronic state at a given structure shows against its single point, and is then listed as a doubt."}, "known_errors": ["This sort of step hasn't been checked against measurements. In a related check of 14 measured bonds of H, O, Cl and I atoms to metals, r²SCAN+rVV10 overbound by a mean 12% (28% in the four with a halogen), where RPBE erred by 5%.", "In 25 such steps whose site and path were searched again, from other seeds and harder, the barrier moved by a mean 0.09 eV (16%). It fell by 0.1 to 0.2 eV in four, and rose by 0.1 to 0.5 eV in six. ", "Energies are electronic ones, extrapolated to no smearing, with no zero-point, thermal or entropy terms and no spin–orbit coupling. They hold for this slab and coverage, and the slab's size wasn't varied for this case.", "The adatom stands for one that a step edge, an ion or earlier etching has supplied, and the cost of making it isn't included. Real metals often etch through a thicker reacted layer, or as dimers and trimers, which weren't calculated."], "doubts": ["The leaving molecule has an open shell, for which semilocal DFT without spin–orbit coupling is less sure. That bears only on the energies to the gas."], "reacting_bonds": {"mechanism_searched": "The adatom binds one more Br, which may also stay bound to the terrace. The path ends at the adsorbed TiBr₃, if that has a minimum, and the desorption is then given only as an energy.", "bonds_to_form": ["Ti65–Br68"], "bonds_free_to_break_or_stay": ["Ti60–Br68", "Ti61–Br68", "Ti64–Br68"]}, "outcome": "One saddle was found on the path. The step's largest rise is from the surface before the step to the products apart. At the path's end the new ligand is on 3 terrace atoms.", "values": [{"quantity": "barrier", "definition": "The energy of the saddle less that of the surface before the step.", "eV": {"r²SCAN+rVV10": 0.2, "rev-vdW-DF2": 0.26, "RPBE": 0.27}, "agreement": "The slab's 2 methods with dispersion span 0.06 eV, or 30% of r²SCAN+rVV10's value.", "zero_point_term_to_add_eV": {"r²SCAN+rVV10": -0.01}}, {"quantity": "reverse barrier", "definition": "The energy of the saddle less that of the path's end.", "eV": {"r²SCAN+rVV10": 0.07, "rev-vdW-DF2": 0.04, "RPBE": 0.06}, "agreement": "The slab's 2 methods with dispersion span 0.03 eV.", "zero_point_term_to_add_eV": {"r²SCAN+rVV10": -0.01}}, {"quantity": "largest rise", "definition": "Each method's own largest rise from one state to a later one, between the reactants and the products, among the states that it calculated. In r²SCAN+rVV10 it's from the surface before the step to the products apart.", "eV": {"r²SCAN+rVV10": 5.31, "rev-vdW-DF2": 5.56, "RPBE": 3.58}, "agreement": "The slab's 2 methods with dispersion span 0.25 eV, or 5% of r²SCAN+rVV10's value.", "zero_point_term_to_add_eV": {"r²SCAN+rVV10": -0.02}}, {"quantity": "reaction energy", "definition": "The energy of the products apart less that of the surface before the step. It's negative where the step releases energy. The surface after is the lowest of 3 relaxed forms.", "eV": {"r²SCAN+rVV10": 5.31, "rev-vdW-DF2": 5.56, "RPBE": 3.58}, "agreement": "The slab's 2 methods with dispersion agree on the sign, and span 0.25 eV, or 5% of r²SCAN+rVV10's value. RPBE, without dispersion, has the same sign as r²SCAN+rVV10.", "zero_point_term_to_add_eV": {"r²SCAN+rVV10": -0.02}}, {"quantity": "reaction energy before anything leaves", "definition": "The energy of the path's end less that of the surface before the step. The path's end may not be the adsorbed product's lowest form.", "eV": {"r²SCAN+rVV10": 0.13, "rev-vdW-DF2": 0.22, "RPBE": 0.21}, "zero_point_term_to_add_eV": {"r²SCAN+rVV10": 0.0}}, {"quantity": "desorption energy of what leaves", "definition": "The energy of the products apart less that of the path's end. It includes the surface's relaxation afterwards, and no barrier to it was searched for. The path's end may not be the adsorbed product's lowest form.", "eV": {"r²SCAN+rVV10": 5.18, "rev-vdW-DF2": 5.34, "RPBE": 3.37}, "agreement": "The slab's 2 methods with dispersion agree on the sign, and span 0.16 eV, or 3% of r²SCAN+rVV10's value. RPBE, without dispersion, has the same sign as r²SCAN+rVV10.", "zero_point_term_to_add_eV": {"r²SCAN+rVV10": -0.02}}, {"quantity": "reaction energy to the lowest adsorbed product found", "definition": "The energy of the lowest adsorbed product found, less that of the surface before the step. It came from a later check, which compared the minima that DFT had already met with any new ones that a learned potential proposed and DFT relaxed. No path to it is given. In it the adatom is on 4 terrace atoms, and has Br at 2.59 Å (on 2 terrace atoms), Br at 2.81 Å (on 3 terrace atoms) and Br at 2.87 Å (on 3 terrace atoms).", "eV": {"r²SCAN+rVV10": 0.08, "rev-vdW-DF2": 0.15, "RPBE": 0.08}}, {"quantity": "desorption energy from the lowest adsorbed product found", "definition": "The energy of the products apart less that of this adsorbed product. No barrier to it was searched for.", "eV": {"r²SCAN+rVV10": 5.23, "rev-vdW-DF2": 5.41, "RPBE": 3.51}, "agreement": "The slab's 2 methods with dispersion agree on the sign, and span 0.18 eV, or 3% of r²SCAN+rVV10's value. RPBE, without dispersion, has the same sign as r²SCAN+rVV10."}], "rate_constants": {"about": "log₁₀ of rates in s⁻¹ over one saddle at one site, by harmonic transition-state theory. Each takes its method's energies, and r²SCAN+rVV10's quantum vibrations of the atoms that the zero-point terms cover, with those under 50 cm⁻¹ raised to that. The spread is that of the methods with dispersion. It isn't the whole error, since tunnelling, other paths, anharmonic motion and the other atoms' entropy are left out. None is given where a barrier is too low for the theory, or from a molecule that the method binds by under 3kT. They haven't been checked against measurements, and aren't rates of growth or etching.", "tables": [{"of": "From the surface before the step over the saddle. The products lie above this saddle, so the whole step can be far slower.", "rates": [{"celsius": 25, "log10_per_second": {"r²SCAN+rVV10": 9.2, "rev-vdW-DF2": 8.0, "RPBE": 7.9}, "spread_in_decades": 1.2}, {"celsius": 250, "log10_per_second": {"r²SCAN+rVV10": 10.6, "rev-vdW-DF2": 10.0, "RPBE": 9.9}, "spread_in_decades": 0.6}, {"celsius": 600, "log10_per_second": {"r²SCAN+rVV10": 11.4, "rev-vdW-DF2": 11.0, "RPBE": 10.9}, "spread_in_decades": 0.4}]}, {"of": "Backwards from the path's end over the saddle.", "rates": [{"celsius": 25, "log10_per_second": {"r²SCAN+rVV10": 11.7, "rev-vdW-DF2": null, "RPBE": 11.9}}]}]}, "notes": ["Where two minima follow each other on the path, the saddle between them wasn't located. They can differ in conformation or in bonding.", "In the surface after the step the other adsorbed Br atoms are in the lowest arrangement that was relaxed for this record, so the energies to the gas include their rearranging.", "rev-vdW-DF2's values are less sure, since the program warned of the surface before the step, the surface after the step, the saddle and the path's end (unconfirmed state).", "In rev-vdW-DF2 the atoms' moments differ much from r²SCAN+rVV10's in the surface before the step, the surface after the step, the saddle and the path's end.", "In RPBE the atoms' moments differ much from r²SCAN+rVV10's in the surface before the step, the surface after the step, the saddle and the path's end."], "states": {"about": "All of these are r²SCAN+rVV10's, unless a key names another method. An atom's number is its place in the cell, and a bonded neighbour is any atom within about 1.3 times the sum of the covalent radii, which at a saddle can be a mere contact. Energies count from the surface before the step, with any arriving gas far away. An imaginary wavenumber is from DFT's curvature along a direction that the optimiser's model gave, so its size is a lower limit. Bader's charges are left out where their basins were doubtful, and on a slab with covalent bonds between like atoms, where their signs can mislead. Löwdin's are on another scale, and are too positive by the electrons that their orbitals miss, as their mean shows. Atoms' moments are Hirshfeld's. Where a molecule has no bound empty level, its LUMO is a state of its box. A d band's centre is taken from 10 eV below the Fermi level to 5 eV above. The dipole is the whole cell's, and is positive where its positive end is on top.", "in_order": [{"state": "the surface before the step", "is": "a minimum", "energy_eV": 0.0, "lengths_Å": {"Ti65–Br68": 4.44, "Ti60–Br68": 3.97, "Ti61–Br68": 2.66, "Ti64–Br68": 2.67}, "bonded_neighbours_Å": {"Ti60": "Br67 2.71, 10 Ti at 2.75 to 3.27", "Ti61": "Br68 2.66, 9 Ti at 2.78 to 3.10", "Ti64": "Br68 2.67, 10 Ti at 2.78 to 3.31", "Ti65": "Ti59 2.31, Ti55 3.25, Ti60 3.27, Ti63 3.30, Ti64 3.31, Ti58 3.31, Ti54 3.36, Br66 2.58, Br67 2.67", "Br68": "Ti49 2.65, Ti61 2.66, Ti64 2.67"}, "loewdin_charges_e": {"Ti60": 0.27, "Ti61": 0.3, "Ti64": 0.28, "Ti65": 0.42, "Br68": -0.3, "mean of all atoms": 0.15}, "moments_muB": {"cell": 9.76, "Ti60": -0.8, "Ti61": -0.96, "Ti64": -0.73, "Ti65": 0.93, "Br68": -0.12}, "work_function_eV": 3.75, "d_band_centres_from_the_fermi_level_eV": {"Ti60": 0.91, "Ti61": 0.85, "Ti64": 0.97, "Ti65": 0.9}, "cell's_moment_by_method_muB": {"r²SCAN+rVV10": 9.8, "rev-vdW-DF2": 9.5, "RPBE": 12.3}, "dipole_e_Å": 0.23}, {"state": "the path's start", "is": "a minimum", "energy_eV": 0.0, "lengths_Å": {"Ti65–Br68": 4.44, "Ti60–Br68": 3.97, "Ti61–Br68": 2.66, "Ti64–Br68": 2.67}}, {"state": "intermediate 1", "is": "a minimum", "energy_eV": 0.19, "lengths_Å": {"Ti65–Br68": 3.75, "Ti60–Br68": 2.83, "Ti61–Br68": 2.64, "Ti64–Br68": 2.61}, "other_bonds_since_the_reactants": "Ti49–Br68 and Ti51–Br71 parted"}, {"state": "the saddle", "is": "a saddle", "energy_eV": 0.2, "lengths_Å": {"Ti65–Br68": 3.32, "Ti60–Br68": 2.78, "Ti61–Br68": 2.7, "Ti64–Br68": 2.62}, "angles_deg": {"Ti60–Br68–Ti65": 62, "Ti61–Br68–Ti65": 121, "Ti64–Br68–Ti65": 67}, "imaginary_wavenumber_per_cm": 52, "bonded_neighbours_Å": {"Ti60": "Br67 2.71, Br68 2.78, 10 Ti at 2.80 to 3.17", "Ti61": "Br68 2.70, Br71 2.73, 9 Ti at 2.82 to 3.07", "Ti64": "Br68 2.62, 10 Ti at 2.76 to 3.32", "Ti65": "Ti59 2.29, Ti60 3.17, Ti55 3.24, Ti63 3.27, Ti58 3.29, Ti64 3.32, Ti54 3.39, Br66 2.65, Br67 2.81", "Br68": "Ti64 2.62, Ti61 2.70, Ti60 2.78"}, "loewdin_charges_e": {"Ti60": 0.32, "Ti61": 0.32, "Ti64": 0.25, "Ti65": 0.45, "Br68": -0.3, "mean of all atoms": 0.15}, "moments_muB": {"cell": 10.76, "Ti60": -0.59, "Ti61": -0.86, "Ti64": -0.7, "Ti65": 1.3, "Br68": -0.08}, "work_function_eV": 3.79, "dipole_e_Å": 0.2, "other_bonds_since_the_reactants": "Ti61–Br71 formed, and Ti49–Br68 and Ti51–Br71 parted"}, {"state": "the path's end", "is": "a minimum", "energy_eV": 0.13, "lengths_Å": {"Ti65–Br68": 2.79, "Ti60–Br68": 2.78, "Ti61–Br68": 2.82, "Ti64–Br68": 2.63}, "bonded_neighbours_Å": {"Ti60": "Br67 2.74, Br68 2.78, 10 Ti at 2.79 to 3.09", "Ti61": "Br71 2.69, Br68 2.82, 9 Ti at 2.82 to 3.06", "Ti64": "Br68 2.63, 10 Ti at 2.77 to 3.15", "Ti65": "Ti59 2.33, Ti60 3.09, Ti64 3.15, Ti63 3.25, Ti55 3.36, Br66 2.59, Br68 2.79, Br67 2.83", "Br68": "Ti64 2.63, Ti60 2.78, Ti65 2.79, Ti61 2.82"}, "loewdin_charges_e": {"Ti60": 0.29, "Ti61": 0.32, "Ti64": 0.24, "Ti65": 0.48, "Br68": -0.28, "mean of all atoms": 0.15}, "moments_muB": {"cell": 9.86, "Ti60": -0.63, "Ti61": -0.88, "Ti64": -0.61, "Ti65": 1.07, "Br68": -0.08}, "work_function_eV": 3.74, "dipole_e_Å": 0.24, "other_bonds_since_the_reactants": "Ti61–Br71 formed, and Ti49–Br68 and Ti51–Br71 parted"}, {"state": "the surface after the step", "is": "a minimum", "bonded_neighbours_Å": {"Ti60": "9 Ti at 2.75 to 2.94", "Ti61": "9 Ti at 2.76 to 2.93", "Ti64": "Br70 2.65, 9 Ti at 2.79 to 3.03"}, "loewdin_charges_e": {"Ti60": 0.2, "Ti61": 0.2, "Ti64": 0.28, "mean of all atoms": 0.17}, "moments_muB": {"cell": 3.84, "Ti60": -1.33, "Ti61": -1.35, "Ti64": -1.19}, "work_function_eV": 4.03, "cell's_moment_by_method_muB": {"r²SCAN+rVV10": 3.8, "rev-vdW-DF2": 10.4, "RPBE": 4.9}, "dipole_e_Å": 0.03}, {"state": "the leaving gas", "is": "a molecule of TiBr₃", "lengths_Å": {"Ti65–Br68": 2.34}, "bonded_neighbours_Å": {"Ti65": "Br68 2.34, Br67 2.34, Br66 2.34", "Br68": "Ti65 2.34"}, "bader_charges_e": {"Ti65": 1.65, "Br68": -0.55}, "loewdin_charges_e": {"Ti65": 1.02, "Br68": -0.3, "mean of all atoms": 0.03}, "moments_muB": {"molecule": 1.0, "Ti65": 1.06}, "homo_lumo_gap_eV": {"r²SCAN+rVV10": 1.95}}]}, "structures": {"about": "Positions in Å of the reacting groups and the atoms that hold them, with the vacuum along +z. The minima and saddles are r²SCAN+rVV10's. The slab is periodic in its plane, so two bonded atoms may be printed a cell apart.", "the path's start": "Ti49 7.40 10.99 13.01; Ti54 2.99 3.47 12.95; Ti55 1.55 5.89 12.94; Ti56 -0.04 8.45 13.26; Ti58 5.78 3.52 13.17; Ti59 4.36 5.93 12.44; Ti60 2.96 8.42 12.97; Ti61 4.38 10.98 13.02; Ti63 7.11 5.92 13.09; Ti64 5.78 8.36 13.01; Ti65 4.26 6.00 14.75; Br66 6.40 4.77 15.51; Br67 1.98 7.30 15.23; Br68 5.91 10.11 15.02", "the saddle": "Ti49 7.38 10.93 12.93; Ti54 2.97 3.44 12.94; Ti55 1.57 5.85 12.97; Ti56 0.02 8.44 13.27; Ti58 5.76 3.51 13.19; Ti59 4.38 5.92 12.45; Ti60 3.01 8.39 13.10; Ti61 4.35 10.96 13.05; Ti63 7.13 5.88 13.13; Ti64 5.84 8.31 12.95; Ti65 4.28 5.99 14.74; Br66 6.47 4.72 15.50; Br67 1.80 7.23 15.22; Br68 4.71 9.26 15.11", "the path's end": "Ti49 7.38 10.94 12.89; Ti54 2.95 3.43 12.94; Ti55 1.57 5.84 12.98; Ti56 0.00 8.45 13.27; Ti58 5.80 3.50 13.19; Ti59 4.39 5.96 12.48; Ti60 2.95 8.41 13.05; Ti61 4.39 10.90 13.06; Ti63 7.13 5.88 13.12; Ti64 5.87 8.34 12.93; Ti65 4.37 6.29 14.79; Br66 6.35 4.78 15.53; Br67 1.74 7.23 15.20; Br68 4.65 9.04 15.15"}, "notes_on_the_results": {"doubts": ["This slab's lowest state is magnetic in r²SCAN+rVV10, and more weakly so in RPBE, which wasn't checked against a measurement."]}, "run_times": ["search for an adatom's site with the learned potential PET-MAD and D3(BJ), 2 runs (71 atoms): 594 to 814 s each on 16 vCPUs (AMD EPYC).", "r²SCAN+rVV10 relaxation, with the learned potential PET-MAD choosing the steps, 14 runs (67 to 71 atoms): 553 to 3,751 s each on 32 vCPUs (AMD EPYC 9755, Intel Xeon, Intel Xeon 6975P-C).", "r²SCAN+rVV10 single point, with a search for lower electronic states, 19 runs (67 to 71 atoms): 222 to 1,826 s each on 32 vCPUs (AMD EPYC, AMD EPYC 9755, Intel Xeon).", "r²SCAN+rVV10 relaxations of a molecule in the DFT code, from several shapes and spins (4 atoms): 339 s on 8 vCPUs (Intel Xeon).", "starts for a second search with the learned potential PET-MAD and D3(BJ), 2 runs (71 atoms): 141 to 197 s each on 8 vCPUs (AMD EPYC, Intel Xeon).", "searches for saddles and their ends with a learned potential, and not DFT, 7 runs (71 atoms): 6 to 49 s each on one shared H100.", "single points on a second search's paths with the learned potential PET-MAD and D3(BJ), 2 runs (71 atoms): 73 to 92 s each on 4 vCPUs (Intel Xeon).", "search for the step's paths with the learned potential PET-MAD and D3(BJ), 2 runs (71 atoms): 722 to 970 s each on 16 vCPUs (Intel Xeon).", "r²SCAN+rVV10 search for saddles and their ends in the DFT code, with the learned potential PET-MAD choosing the steps, 2 runs (71 atoms): 4,224 to 6,103 s each on 32 vCPUs (AMD EPYC 9755, Intel Xeon).", "relaxations with the learned potential PET-MAD and D3(BJ) (67 atoms): 170 s on 8 vCPUs (Intel Xeon).", "r²SCAN+rVV10 relaxation of a molecule in the DFT code, with the learned potential PET-MAD choosing the steps, 2 runs (4 atoms): 30 to 120 s each on 8 vCPUs (AMD EPYC, Intel Xeon).", "r²SCAN+rVV10 single point of a molecule in the DFT code, with a search for lower electronic states, 2 runs (4 atoms): 99 to 115 s each on 8 vCPUs (Intel Xeon).", "rev-vdW-DF2 single point of a molecule in the DFT code, with a search for lower electronic states (4 atoms): 80 s on 8 vCPUs (Intel Xeon).", "RPBE single point of a molecule in the DFT code, with a search for lower electronic states (4 atoms): 44 s on 8 vCPUs (Intel Xeon).", "rev-vdW-DF2 single point, with a search for lower electronic states, 2 runs (71 atoms): 620 to 897 s each on 32 vCPUs (AMD EPYC 9755).", "RPBE single point, with a search for lower electronic states, 2 runs (71 atoms): 311 to 553 s each on 32 vCPUs (AMD EPYC 9755).", "rev-vdW-DF2 single points on 3 structures in the DFT code, with a search for lower electronic states (71 atoms): 5,231 s on 32 vCPUs (Intel Xeon).", "RPBE single points on 3 structures in the DFT code, with a search for lower electronic states (71 atoms): 647 s on 32 vCPUs (Intel Xeon).", "r²SCAN+rVV10 force constants by finite differences in the DFT code, 6 runs (67 to 71 atoms): 1,317 to 4,847 s each on 32 vCPUs (AMD EPYC, AMD EPYC 9755, Intel Xeon).", "r²SCAN+rVV10 force constants by finite differences in the DFT code (4 atoms): 288 s on 8 vCPUs (Intel Xeon).", "relaxations with a learned potential, and not DFT (71 atoms): 1 s on one shared H100.", "r²SCAN+rVV10 rough relaxation of a proposed saddle across its mode in the DFT code, with the learned potential PET-MAD choosing the steps (71 atoms): 828 s on 32 vCPUs (AMD EPYC 9755).", "rev-vdW-DF2 single points on 2 structures in the DFT code, with a search for lower electronic states (71 atoms): 1,729 s on 32 vCPUs (AMD EPYC 9755).", "RPBE single points on 2 structures in the DFT code, with a search for lower electronic states (71 atoms): 1,159 s on 32 vCPUs (AMD EPYC 9755)."]}